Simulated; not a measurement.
{"formula": "La4As3S", "space_group": "Cmmm", "property": "optical response and colour of a metal", "method": {"name": "r²SCAN+rVV10", "program": "dft", "known_error": "In our tests on 21 metals, its reflectance near 633 nm missed the measured one by 4 percentage points in the median, but by 19 to 28 in copper, TiN and AuAl₂, and in an earlier test by 38 in VN."}, "notes": ["The spectrum is that of independent particles, without local fields or spin–orbit coupling. The free electrons' damping isn't calculated, but taken as 0.1 eV. The transitions between bands are smeared by 0.1 eV, and their lifetimes, which would smooth peaks and dips, are left out.", "A reflectance is a flat surface's at normal incidence, and the colour is that of its mirror reflection in daylight. They and ε are means over polarisations. The film is free-standing and has that mean ε, and the sunlight is AM1.5G. The sphere is far smaller than the wavelength, and a value for a range is a mean over photon energy.", "r²SCAN+rVV10 misplaces the f levels of La, so the transitions from or to them are unreliable.", "The lowest plasmon is taken as the first energy at which ε₁ rises through zero with an ε₂ under 2, or under 5 if that zero is sharp. The strongest peak of energy loss can lie far higher."], "values": {"unscreened_plasma_energy_of_free_electrons_eV": 3.33, "polarisation_of_plasmon_and_onset": "none, as they are those of the mean ε", "lowest_plasmon_eV": 1.05, "interband_onset_eV": null, "width_of_clear_window_above_plasmon_eV": 0.38, "reflectance_percent": {"450 nm": 30, "550 nm": 31, "633 nm": 31, "650 nm": 30}, "permittivity_at_633_nm": {"ε1": 9.5, "ε2": 5.9}, "interband_ε2": {"0.5 eV": 1.2, "0.75 eV": 0.4, "1 eV": 0.25, "1.25 eV": 0.35, "1.5 eV": 1.4, "2 eV": 6.1, "3 eV": 6.7, "5 eV": 7.6}, "colour_CIELAB": {"L*": 62, "a*": 1, "b*": 1, "C*": 1}, "sunlight_absorbed_by_an_opaque_piece_percent": 67, "daylight_through_a_10_nm_film_percent": 49, "width_of_hyperbolic_range_eV": 0.0, "absorption_of_a_small_sphere_in_water_um2_per_um3": {"400 to 700 nm": 9.9, "700 to 1350 nm": 7.4}, "mean_interband_ε2_from_800_to_2500_nm": 0.56}, "structure": {"cell": {"a": 8.624, "b": 12.204, "c": 4.316}, "sites": [["La", "4g", 0.2504, 0, 0], ["La", "4j", 0, 0.2498, 0.5], ["As", "2c", 0.5, 0, 0.5], ["As", "4e", 0.25, 0.25, 0], ["S", "2d", 0, 0, 0.5]], "relaxed_in": "r²SCAN+rVV10", "starting_structure": "a calculated one from the Alexandria database"}, "ground_state": {"method": "r²SCAN+rVV10", "program": "dft", "energy_above_hull_meV_per_atom": 3, "magnetic_order": "none"}, "notes_on_the_results": {"notes": ["With the transitions between bands, the lowest plasmon lies at 1.05 eV, where the mean ε₁ rises through zero and ε₂, with the free electrons' part, is 1.2. By axis, the lowest plasmons are: 1.05 eV along a, 1.06 eV along b and 1.05 eV along c.", "Up to 8 eV, the mean ε₂ of the transitions between bands has local peaks of 9.9 at 4.2 eV and 9.1 at 6.5 eV. It is already over 1 at 0.3 eV, the lowest energy that is looked at, so no onset is given. But it falls under 1 higher up. Counting only energies below 5 eV, it stays there longest from 0.54 eV, and that stretch ends at 1.43 eV. It stays under 1 from the plasmon up to 1.43 eV, which is a clear window of 0.38 eV.", "Between 0.5 and 5 eV, a small sphere of it in water absorbs with its most prominent peak at 0.92 eV, where its cross-section for each volume is 58 μm² per μm³ and ε is −3.4 + 1.7i for the polarisation that absorbs most. The sphere's plasmon needs ε₁ near −3.5 and a small ε₂.", "From 6.37 eV to 6.56 eV, ε₁ is negative for one polarisation and positive for another. But to count as hyperbolic it has to be larger in size than ε₂ in both, and no such range is 0.05 eV wide. Within that stretch it comes nearest at 6.45 eV, where ε is 0.47 + 8.7i along a, −0.44 + 8.7i along b and 0.46 + 9.9i along c."]}, "run_times": {"this_property": ["r²SCAN+rVV10 single point with independent-particle optics (8 atoms, 250 k-points, 159 bands, k·p interpolation between the k-points): 2.2 min on 4 vCPUs (AMD EPYC)."]}}